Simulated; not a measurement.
{"formula": "Ba2LaRuO6", "space_group": "C2/m", "property": "orbital make-up of the electronic states", "method": {"name": "r²SCAN, with Löwdin's projections of the states", "program": "our DFT code", "known_error": "In our tests on 61 crystals, our DFT code and VASP agreed within 0.05 eV on a centre and 1 point on a share nine times in ten, but another choice of orbitals often changes a share by 10 to 60% of itself, and typically moves a centre by 0.1 eV, or by 0.3 for an early metal's d and 0.7 for a metal's p."}, "notes": ["Our DFT code projects the states on free atoms' orbitals, made orthogonal by Löwdin's method, and our own script averages over energy, so counts and shares are approximate.", "A shell's centre is the mean energy of the middle 80% of its filled states, over all its element's atoms, and its marks are the means around their 10% and 90% points. Its count includes its share of the bonds, so a formally empty shell has one too.", "What a shell has below the lowest energy that is counted, as in the 2s bands of N, O and F, is left out, so its count can be short.", "Energies are from the valence-band top, and states are counted down to −12 eV, or −17 for Ba 5p. A shell may have gaps between its marks, so its centre is a mean and needn't be a level. Weight in a distant band can pull a mark far out, and the centre too.", "The shares of the highest filled and the lowest empty state are means over any states that are degenerate with them. Those within 0.3 eV can differ, since a flatter band nearby can outweigh that state.", "The rest of the states lies in shells that aren't named, such as most elements' outer s, or in no orbital, as between the atoms. Most metals' empty p shells aren't projected on, so their neighbours' counts and shares take in part of that weight.", "The empty d shell of Ba is projected on for the shares, and not for the counts.", "The d shells of Ba and La are wide enough to take in part of the neighbours' states, so their weight in the filled states can be too high.", "The f shell of La is empty in the free atom, so its count is mixed in from other states, and its weight in the filled states depends much on the projection.", "These states are calculated without spin–orbit coupling, which would split Ba 5p.", "The remaining notes are on the crystal's structure and ground state.", "r²SCAN can choose the wrong magnetic order, or give one to a crystal that really has none."], "caution": "The crystal's structure or ground state is in some doubt; see the notes after the results.", "structure": {"cell": {"a": 10.446, "b": 6.028, "c": 6.097, "beta": 125.24}, "sites": [["Ba", "4i", 0.2477, 0, 0.7443], ["La", "2a", 0, 0, 0], ["Ru", "2d", 0, 0.5, 0.5], ["O", "4i", 0.2738, 0, 0.2219], ["O", "8j", 0.0278, 0.2709, 0.3029]], "relaxed_in": "r²SCAN", "starting_structure": "a measured one from the Crystallography Open Database"}, "values": {"filled_shells": {"Ba 5p": {"electrons_per_atom": 5.9, "centre_eV": -11.54, "lower_mark_eV": -11.7, "upper_mark_eV": -11.1}, "La 5d": {"electrons_per_atom": 1.4, "centre_eV": -3.02, "lower_mark_eV": -7.3, "upper_mark_eV": -1.2}, "La 4f": {"electrons_per_atom": 0.3, "centre_eV": -1.96, "lower_mark_eV": -4.2, "upper_mark_eV": -0.7}, "Ru 4d": {"electrons_per_atom": 5.5, "centre_eV": -4.03, "lower_mark_eV": -5.3, "upper_mark_eV": -0.3}, "O 2p": {"electrons_per_atom": 5.0, "centre_eV": -2.34, "lower_mark_eV": -4.7, "upper_mark_eV": -0.9}}, "shares_within_0.3_eV_of_the_valence_band_top_percent": {"O 2p": 52, "Ru 4d": 39, "Ba 5d": 4, "La 5d": 2, "La 4f": 1, "the rest": 3}, "shares_within_0.3_eV_of_the_conduction_band_bottom_percent": {"Ru 4d": 63, "O 2p": 19, "La 5d": 10, "Ba 5d": 4, "La 4f": 1, "the rest": 2}, "shares_of_the_highest_filled_state_percent": {"O 2p": 55, "Ru 4d": 39, "Ba 5d": 3, "the rest": 2}, "shares_of_the_lowest_empty_state_percent": {"Ru 4d": 65, "O 2p": 14, "La 5d": 14, "Ba 5d": 5, "the rest": 2}}, "ground_state": {"method": "r²SCAN", "program": "our DFT code", "energy_above_hull_meV_per_atom": 0, "magnetic_order": "antiferromagnetic"}, "notes_on_the_results": {"notes": ["The highest energy at which Ba 5p holds most of the states is −11.35 eV, and the next band begins 5.60 eV above that.", "The remaining notes are on the crystal's structure and ground state.", "The crystal's relaxation began in space group P-1 with 10 atoms in the primitive cell, and ended within 0.03 Å of the higher symmetry of space group C2/m.", "Without a U, the gap in r²SCAN of a compound with moments on an open d shell can be several times too narrow.", "The ground state leaves out spin–orbit coupling, which is strong on Ru, and can change or remove the moments, and with them the order and any gap."]}, "run_times": {"this_property": ["Our DFT code, r²SCAN single point with density of states, 2 runs (20 atoms, 48 k-points, 567-point k-mesh for the density of states, spin-polarised): 98 s to 2.4 min each on 16 vCPUs (AMD EPYC).", "Of these, the runs added for the analysis of the shells used 26 vCPU-minutes.", "Of these, the runs added for the analysis of the band edges used 39 vCPU-minutes."]}}